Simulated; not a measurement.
{"formula": "SrCu6Sb4", "space_group": "P-6", "property": "plasma frequency and Fermi velocity", "method": {"name": "r²SCAN", "program": "The DFT code and BoltzTraP2 26.3.1", "known_error": "In our tests on 28 metals, its plasma frequencies missed the measured ones by 13% in the median and were mostly too high, most of all in the magnets Fe and FeSn, at 1.7 and 2.6 times the measured."}, "notes": ["BoltzTraP2 interpolated the bands from 312 irreducible k-points. The sums over the Fermi surface are at 300 K, without spin–orbit coupling. The plasma frequency is Drude's, unscreened. All electrons are taken to have one mean free path λ, which isn't calculated. Correlations that make electrons heavier are left out."], "values": {"plasma_frequency_eV": 3.82, "rms_fermi_velocity_1e5_m_per_s": 5.22, "resistivity_times_mean_free_path_1e-16_ohm_m2": 19.1, "lowest_plasma_frequency_eV": 3.67, "highest_plasma_frequency_eV": 4.11, "resistivity_times_mean_free_path_along_best_axis_1e-16_ohm_m2": 16.4, "resistivity_times_mean_free_path_along_worst_axis_1e-16_ohm_m2": 20.8}, "structure": {"cell": {"a": 7.618, "c": 4.129}, "sites": [["Sr", "1a", 0, 0, 0], ["Cu", "3j", 0.4938, 0.1159, 0], ["Cu", "3k", 0.1088, 0.4118, 0.5], ["Sb", "1c", "1/3", "2/3", 0], ["Sb", "3k", 0.3758, 0.2814, 0.5]], "relaxed_in": "r²SCAN", "starting_structure": "a calculated one from the Alexandria database"}, "ground_state": {"method": "r²SCAN", "program": "dft", "energy_above_hull_meV_per_atom": 126, "magnetic_order": "none"}, "notes_on_the_results": {"notes": ["The plasma frequency is 3.67 eV in the ab plane and 4.11 along c, with a root mean square of 3.82. On their own k-mesh, these sums have 0.39 states per eV and atom at the Fermi level.", "The resistivity times λ is 20.8 × 10⁻¹⁶ Ω m² in the ab plane and 16.4 along c, with a harmonic mean of 19.1."]}, "run_times": {"this_property": ["r²SCAN single point with band energies (11 atoms, 250 k-points, bands at 48 k-points): 53 s on 4 vCPUs (Intel Xeon).", "r²SCAN single point with band energies, 4 runs (11 atoms, 250 k-points): from 21 s (bands at 126 k-points) to 52 s (bands at 320 k-points) on 16 vCPUs (Intel Xeon), summing to 2.4 min.", "BoltzTraP2, band interpolation and Boltzmann transport, 3 runs (11 atoms, 6 bands): from 7 s (48 irreducible k-points) to 7 s (312 irreducible k-points) on 4 vCPUs (AMD EPYC), summing to 21 s.", "Together these used 44 vCPU-minutes."]}}